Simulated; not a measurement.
{"formula": "Ta4C3N", "space_group": "Pm-3m", "property": "orbital make-up of the electronic states", "method": {"name": "r²SCAN, with Löwdin's projections of the states", "program": "our DFT code", "known_error": "In our tests on 61 crystals, our DFT code and VASP agreed within 0.05 eV on a centre and 1 point on a share nine times in ten, but another choice of orbitals often changes a share by 10 to 60% of itself, and typically moves a centre by 0.1 eV, or by 0.3 for an early metal's d and 0.7 for a metal's p."}, "notes": ["Our DFT code projects the states on free atoms' orbitals, made orthogonal by Löwdin's method, and our own script averages over energy, so counts and shares are approximate.", "A shell's centre is the mean energy of the middle 80% of its filled states, over all its element's atoms, and its marks are the means around their 10% and 90% points. Its count includes its share of the bonds, so a formally empty shell has one too.", "What a shell has below the lowest energy that is counted, as in the 2s bands of N, O and F, is left out, so its count can be short.", "Energies are from the Fermi level, and states are counted down to −12 eV. A shell may have gaps between its marks, so its centre is a mean and needn't be a level. Weight in a distant band can pull a mark far out, and the centre too.", "Densities of states are of both spins, and are converged to about 5%, except beside narrow peaks and in dips. Those at the Fermi level are averaged over about 0.1 eV, so beside a steep edge they take in its tail.", "The rest of the states lies in shells that aren't named, such as most elements' outer s, or in no orbital, as between the atoms. Most metals' empty p shells aren't projected on, so their neighbours' counts and shares take in part of that weight.", "These states are calculated without spin–orbit coupling, which would split Ta 5d."], "structure": {"cell": {"a": 4.445}, "sites": [["Ta", "1a", 0, 0, 0], ["Ta", "3c", 0, 0.5, 0.5], ["C", "3d", 0.5, 0, 0], ["N", "1b", 0.5, 0.5, 0.5]], "relaxed_in": "r²SCAN", "starting_structure": "an ordered model of a disordered alloy, made by putting other elements into a structure from the Materials Project or the Crystallography Open Database and relaxing it with the learned potential PET-OMat"}, "values": {"filled_shells": {"Ta 5d": {"electrons_per_atom": 3.3, "centre_eV": -4.67, "lower_mark_eV": -7.6, "upper_mark_eV": -0.8}, "C 2p": {"electrons_per_atom": 3.4, "centre_eV": -5.2, "lower_mark_eV": -7.4, "upper_mark_eV": -2.2}, "N 2p": {"electrons_per_atom": 4.1, "centre_eV": -6.66, "lower_mark_eV": -8.4, "upper_mark_eV": -3.7}}, "states_at_the_fermi_level_per_eV_per_atom": 0.33, "mean_states_per_eV_per_atom_in_ranges_from_the_fermi_level": {"−1.5 to 0 eV": 0.28, "−0.3 to 0 eV": 0.31, "0 to 0.3 eV": 0.35, "0 to 1.5 eV": 0.42}, "shares_at_the_fermi_level_percent": {"Ta 5d": 74, "C 2p": 17, "N 2p": 5, "the rest": 5}, "states_at_the_fermi_level_per_eV_per_atom_of_its_element": {"Ta 5d": 0.48, "C 2p": 0.15, "N 2p": 0.12}}, "ground_state": {"method": "r²SCAN", "program": "our DFT code", "energy_above_hull_meV_per_atom": 81, "magnetic_order": "none"}, "notes_on_the_results": {"notes": ["Within 1.5 eV of the Fermi level the density of states, per eV and atom and averaged over about 0.1 eV, is highest (0.60) at the upper end of that range. Within 1.5 eV of the Fermi level it is lowest (0.23) at the lower end of that range."]}, "run_times": {"this_property": ["Our DFT code, r²SCAN single point with density of states (8 atoms, 8×8×8 k-mesh, 15×15×15 k-mesh for the density of states): 13 s on 4 vCPUs (AMD EPYC)."]}}